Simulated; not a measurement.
{"formula": "N2H9InP2O8", "space_group": "Fdd2", "property": "orbital make-up of the electronic states", "method": {"name": "r²SCAN, with Löwdin's projections of the states", "program": "our DFT code", "known_error": "In our tests on 61 crystals, our DFT code and VASP agreed within 0.05 eV on a centre and 1 point on a share nine times in ten, but another choice of orbitals often changes a share by 10 to 60% of itself, and typically moves a centre by 0.1 eV, or by 0.3 for an early metal's d and 0.7 for a metal's p."}, "notes": ["Our DFT code projects the states on free atoms' orbitals, made orthogonal by Löwdin's method, and our own script averages over energy, so counts and shares are approximate.", "A shell's centre is the mean energy of the middle 80% of its filled states, over all its element's atoms, and its marks are the means around their 10% and 90% points. Its count includes its share of the bonds, so a formally empty shell has one too.", "What a shell has below the lowest energy that is counted, as in the 2s bands of N, O and F, is left out, so its count can be short.", "Energies are from the valence-band top, and states are counted down to −12 eV, or −17 for In 5s. A shell may have gaps between its marks, so its centre is a mean and needn't be a level. Weight in a distant band can pull a mark far out, and the centre too.", "The shares of the highest filled and the lowest empty state are means over any states that are degenerate with them. Those within 0.3 eV can differ, since a flatter band nearby can outweigh that state.", "The rest of the states lies in shells that aren't named, such as most elements' outer s, or in no orbital, as between the atoms.", "These states are calculated without spin–orbit coupling, which would split In 5p.", "The remaining notes are on the crystal's structure and ground state.", "The gap in r²SCAN is typically 20 to 30% too narrow, by our tests."], "structure": {"cell": {"a": 9.055, "b": 17.661, "c": 9.842}, "sites": [["N", "16b", 0.0759, 0.101, 0], ["H", "8a", 0, 0, 0.7196], ["H", "16b", 0.0232, 0.3742, 0.5242], ["H", "16b", 0.0739, 0.0763, 0.905], ["H", "16b", 0.1606, 0.1395, -0.0059], ["H", "16b", 0.1474, 0.3107, 0.3232], ["In", "8a", 0, 0, 0.3567], ["P", "16b", 0.0339, 0.2988, 0.8758], ["O", "16b", 0.019, 0.1218, 0.3393], ["O", "16b", 0.0775, 0.2521, 0.751], ["O", "16b", 0.0807, 0.0537, 0.7248], ["O", "16b", 0.0905, 0.247, 0.4444]], "relaxed_in": "r²SCAN", "starting_structure": "a measured one from the Crystallography Open Database"}, "values": {"filled_shells": {"N 2p": {"electrons_per_atom": 4.2, "centre_eV": -6.96, "lower_mark_eV": -7.6, "upper_mark_eV": -4.4}, "H 1s": {"electrons_per_atom": 0.4, "centre_eV": -7.16, "lower_mark_eV": -8.1, "upper_mark_eV": -6.1}, "In 5s": {"electrons_per_atom": 0.5, "centre_eV": -6.38, "lower_mark_eV": -8.5, "upper_mark_eV": -2.6}, "In 5p": {"electrons_per_atom": 0.8, "centre_eV": -4.56, "lower_mark_eV": -7.3, "upper_mark_eV": -1.7}, "P 3p": {"electrons_per_atom": 1.1, "centre_eV": -4.66, "lower_mark_eV": -7.0, "upper_mark_eV": -2.4}, "O 2p": {"electrons_per_atom": 5.0, "centre_eV": -2.44, "lower_mark_eV": -6.4, "upper_mark_eV": -0.3}}, "shares_within_0.3_eV_of_the_valence_band_top_percent": {"O 2p": 97, "N 2p": 1, "the rest": 1}, "shares_within_0.3_eV_of_the_conduction_band_bottom_percent": {"In 5s": 45, "H 1s": 11, "O 2p": 5, "P 3p": 2, "In 5p": 1, "the rest": 36}, "shares_of_the_highest_filled_state_percent": {"O 2p": 98, "the rest": 1}, "shares_of_the_lowest_empty_state_percent": {"In 5s": 45, "H 1s": 12, "O 2p": 3, "P 3p": 2, "the rest": 38}}, "ground_state": {"method": "r²SCAN", "program": "our DFT code", "energy_above_hull_meV_per_atom": 0, "magnetic_order": "none"}, "run_times": {"this_property": ["Our DFT code, r²SCAN single point with density of states (44 atoms, 4×4×4 k-mesh, 9×9×9 k-mesh for the density of states): 1.8 min on 16 vCPUs (AMD EPYC)."]}}